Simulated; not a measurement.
{"formula": "IrAu2Sn4", "space_group": "C2/m", "property": "plasma frequency and Fermi velocity", "method": {"name": "r²SCAN", "program": "The DFT code and BoltzTraP2 26.3.1", "known_error": "In our tests on 28 metals, its plasma frequencies missed the measured ones by 13% in the median and were mostly too high, most of all in the magnets Fe and FeSn, at 1.7 and 2.6 times the measured."}, "notes": ["BoltzTraP2 interpolated the bands from 952 irreducible k-points. The sums over the Fermi surface are at 300 K, without spin–orbit coupling. The plasma frequency is Drude's, unscreened. All electrons are taken to have one mean free path λ, which isn't calculated. Correlations that make electrons heavier are left out."], "values": {"plasma_frequency_eV": 4.99, "rms_fermi_velocity_1e5_m_per_s": 7.67, "resistivity_times_mean_free_path_1e-16_ohm_m2": 16.0, "lowest_plasma_frequency_eV": 3.86, "highest_plasma_frequency_eV": 6.24, "resistivity_times_mean_free_path_along_best_axis_1e-16_ohm_m2": 11.0, "resistivity_times_mean_free_path_along_worst_axis_1e-16_ohm_m2": 24.4}, "structure": {"cell": {"a": 13.004, "b": 4.148, "c": 6.806, "beta": 119.98}, "sites": [["Ir", "2a", 0, 0, 0], ["Au", "4i", 0.2587, 0, 0.2716], ["Sn", "4i", 0.1019, 0, 0.4539], ["Sn", "4i", 0.3813, 0, 0.0383]], "relaxed_in": "r²SCAN", "starting_structure": "a calculated one from the Alexandria database"}, "ground_state": {"method": "r²SCAN", "program": "dft", "energy_above_hull_meV_per_atom": 31, "magnetic_order": "none"}, "notes_on_the_results": {"notes": ["The plasma frequency is 6.24 eV along b, 4.56 at 15° from c and 3.86 at 15° from the normal to the bc plane, with a root mean square of 4.99. On their own k-mesh, these sums have 0.37 states per eV and atom at the Fermi level.", "The resistivity times λ is 11.0 × 10⁻¹⁶ Ω m² along b, 18.0 at 17° from c and 24.4 at 17° from the normal to the bc plane, with a harmonic mean of 16.0."]}, "run_times": {"this_property": ["r²SCAN single point with band energies, 5 runs (7 atoms, 288 k-points): from 10 s (bands at 137 k-points) to 23 s (bands at 952 k-points) on 16 vCPUs (AMD EPYC), summing to 86 s.", "BoltzTraP2, band interpolation and Boltzmann transport, 3 runs (7 atoms, 6 bands): from 9 s (137 irreducible k-points) to 12 s (352 irreducible k-points) on 4 vCPUs (AMD EPYC), summing to 30 s.", "Together these used 25 vCPU-minutes."]}}